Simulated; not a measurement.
{"formula": "Cu3(SeO3)2Cl2", "space_group": "C2/m", "property": "one free layer's structure and bands, and the energy to peel it off the crystal", "method": {"name": "r²SCAN+rVV10, with HSE06 for the gap that is marked so", "program": "dft", "known_error": "Layers with moments or a Hubbard U are all but untested against measurement, and in our tests of r²SCAN+rVV10 on others its exfoliation energies lay within the wide scatter of measurements for three crystals and 35% under the one measurement for a fourth, the gaps of 11 monolayers were on average a fifth narrower than tunnelling spectra give on a substrate (which itself narrows them), and the ionisation energies of three dichalcogenides were within 0.15 eV of the usual values on a substrate, so that with the narrow gaps their affinities came out 0.4 to 0.6 eV too large, while wide-gap BN's ionisation energy was 1.5 eV too small. Those tests were all without HSE06."}, "notes": ["The gap is called direct or indirect in the zone of the layer's magnetic cell.", "X lies along the layer's a, and Y along its b.", "The layer's values leave out spin–orbit coupling.", "The free layer keeps the order of spins that it has within the crystal, and no other was tried.", "The shortest contact between the crystal's layers is Se–Cl.", "The layer was relaxed with about 14 Å of vacuum between its images, keeping its symmetry, and wasn't tested for distortions or unstable vibrations. Its cell is converged to about 0.3% by its stress, with any steps made between relaxations in fixed cells.", "The space group and the ground state are the bulk crystal's, as are the sizes of the errors in the later notes, though their warnings about the method hold for the layer too.", "The remaining notes are on the crystal's structure and ground state.", "r²SCAN binds monovalent Cu in oxides too weakly against divalent Cu and the metal, by about 0.1 eV for each Cu atom in our test against measurement. So it makes Cu₂O unstable against CuO and Cu, though the real one is stable. r²SCAN binds monovalent Cu in halides too weakly against divalent Cu and the metal, by 0.3 to 0.5 eV for each Cu atom in our tests against measurement. So it makes the real CuCl, CuBr and CuI unstable, and halides with less Cu too stable.", "Without a U, the gap in r²SCAN+rVV10 of a compound with moments on an open d shell can be several times too narrow.", "r²SCAN+rVV10 can choose the wrong magnetic order, or give one to a crystal that really has none."], "caution": "Some of these results are doubtful; see the notes after them.", "values": {"exfoliation_energy_meV_per_Å2": 18.1, "exfoliation_energy_meV_per_atom": 38, "layer_band_gap_eV": 1.08, "layer_gap_is_direct": false, "layer_least_direct_gap_eV": 1.26, "layer_valence_top_at": "X", "layer_conduction_bottom_at": "Y", "layer_band_gap_hse06_eV": 3.29, "layer_ionisation_energy_eV": 6.76, "layer_electron_affinity_eV": 5.68, "layer_magnetic_order": "antiferromagnetic", "layer_thickness_between_outermost_nuclei_Å": 5.42, "layer_strain_when_freed_percent": {"least": -0.2, "greatest": 0.1}, "layer_spacing_in_the_crystal_Å": 7.06, "shortest_contact_between_layers_Å": 3.34}, "structure": {"free_layer": {"layer_group_in_its_standard_setting": "c2/m11", "cell": {"a": 6.169, "b": 8.941, "gamma": 90.0}, "columns": ["element", "x", "y", "height_Å", "moment_within_its_sphere_μB"], "atoms": [["Cu", 0.0, 0.3576, -1.087, 0.62], ["Cu", 0.5, 0.8576, -1.087, -0.62], ["Cu", 0.0, 0.0, 0.0, 0.58], ["Cu", 0.5, 0.5, 0.0, -0.58], ["Cu", 0.0, 0.6424, 1.087, 0.62], ["Cu", 0.5, 0.1424, 1.087, -0.62], ["Se", 0.0, 0.7624, -1.877, 0.0], ["Se", 0.5, 0.2624, -1.877, 0.0], ["Se", 0.0, 0.2376, 1.877, 0.0], ["Se", 0.5, 0.7376, 1.877, 0.0], ["Cl", 0.0, 0.1897, -2.709, 0.07], ["Cl", 0.5, 0.6897, -2.709, -0.07], ["Cl", 0.0, 0.8103, 2.709, 0.07], ["Cl", 0.5, 0.3103, 2.709, -0.07], ["O", 0.1911, 0.874, -1.038, -0.01], ["O", 0.3089, 0.374, -1.038, 0.01], ["O", 0.6911, 0.374, -1.038, 0.01], ["O", 0.8089, 0.874, -1.038, -0.01], ["O", 0.0, 0.6074, -0.945, 0.04], ["O", 0.5, 0.1074, -0.945, -0.04], ["O", 0.0, 0.3926, 0.945, 0.04], ["O", 0.5, 0.8926, 0.945, -0.04], ["O", 0.1911, 0.126, 1.038, -0.01], ["O", 0.3089, 0.626, 1.038, 0.01], ["O", 0.6911, 0.626, 1.038, 0.01], ["O", 0.8089, 0.126, 1.038, -0.01]], "relaxed_in": "r²SCAN+rVV10"}, "bulk_crystal": {"cell": {"a": 8.96, "b": 6.164, "c": 7.545, "beta": 110.69}, "sites": [["Cu", "2a", 0, 0, 0], ["Cu", "4i", 0.4154, 0, 0.1645], ["Se", "4i", 0.1601, 0, 0.7353], ["Cl", "4i", 0.2904, 0, 0.3722], ["O", "4i", 0.3539, 0, 0.8675], ["O", "8j", 0.0821, 0.1913, 0.8524]], "relaxed_in": "r²SCAN+rVV10", "starting_structure": "a measured one from the Crystallography Open Database"}}, "ground_state": {"method": "r²SCAN+rVV10", "program": "dft", "energy_above_hull_meV_per_atom": 1, "magnetic_order": "antiferromagnetic"}, "notes_on_the_results": {"notes": ["Where the edges lie is less sure than the gap, since other valleys may come close.", "In HSE06, by the DFT code, at the same positions and without spin–orbit coupling, the layer's gap is 3.29 eV. The crystal's gap in HSE06 is 3.24 eV.", "The cell given is the layer's magnetic one, with 2 times the area of its chemical cell."]}, "run_times": {"this_property": ["r²SCAN+rVV10 single point, 10 runs (26 atoms, spin-polarised): from 19 s (20 k-points, cell with vacuum) to 34 s (120 k-points) on 16 vCPUs (AMD EPYC), summing to 4.4 min.", "r²SCAN+rVV10 relaxation in a fixed cell, 4 runs (26 atoms, 20 k-points, spin-polarised, cell with vacuum): from 28 s (4 steps) to 37 s (6 steps) on 16 vCPUs (AMD EPYC), summing to 2.2 min.", "r²SCAN+rVV10 single point with band energies, 3 runs (26 atoms, 12 k-points, spin-polarised, cell with vacuum): from 40 s (bands at 30 k-points) to 53 s (bands at 50 k-points) on 16 vCPUs (AMD EPYC), summing to 2.4 min.", "HSE06 single point with band energies (26 atoms, 9 k-points, bands at 5 k-points, spin-polarised, cell with vacuum): 72 s on 32 vCPUs (AMD EPYC).", "HSE06 single point with band energies (26 atoms, 24 k-points, bands at 3 k-points, spin-polarised): 75 s on 16 vCPUs (AMD EPYC).", "Together these used 3.4 vCPU-hours."]}}